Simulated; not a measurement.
{"film": "Mo3Si", "face": "Mo₃Si(110)", "precursor": "MoO2Cl2", "co_reactants": ["SiH3Cl"], "about": "A calculated cycle of thermal atomic layer deposition (ALD), in growth on one face of the film itself, so it says nothing of nucleation on another material. Its values are calculated, and use a measurement only where they say so. The precursor and the process may never have been tried, and volatility wasn't calculated. * marks an adsorbed species, (g) a gas and (s) a solid. Formulas show which atoms are joined, and no multiple bonds.", "caveat": "In rev-vdW-DF2's tests of this slab with Cl, CO and an adatom, a finer k-mesh than the energies' moved an energy of adsorption by up to 0.008 eV (0.5%), a wider cell (where the site was the same) by 0.005 eV (0.3%), and more held layers by 0.05 eV (3.1%), where the percentages are of those energies' mean size.", "series": ["Thermal ALD on Mo₃Si(110) with SiH3Cl, in which the metal's precursor changes", "Thermal ALD on Mo₃Si(110) from MoO2Cl2, in which the co-reactant changes", "Thermal ALD from MoO2Cl2 and SiH3Cl, in which the film or its face changes"], "conditions": "MoO2Cl2 at 10 Pa for 2 s, then SiH3Cl at 100 Pa for 10 s, each followed by 5 s in vacuum.", "method": {"slab": "The slab was cut from the crystal at rev-vdW-DF2's lattice (a = 4.891 Å), and is 6.7 Å thick, with its lowest 44% of atoms held and Si outermost. In rev-vdW-DF2 it had the lowest surface energy of 15 endings of 5 low-index faces that aren't polar, each in its smallest cell, at chemical potentials midway between those of the film's equilibria with its two neighbouring solids.", "dft": "Plane-wave PAW DFT in our DFT code. Each adsorbed fragment and each step was calculated alone on a slab about 11 to 14 Å wide. Learned potentials proposed poses and paths, and rev-vdW-DF2 gave the structures and the adsorbates' harmonic vibrations. r²SCAN+rVV10, optB88-vdW and RPBE are single points on those. optB88-vdW is close kin to rev-vdW-DF2, so their agreement shows little. RPBE has no dispersion, and can leave a molecule unbound on those structures, which acts as a false barrier to its landing, so its kinetics means little for bulky precursors.", "network": "The steps were listed by rule: the loss of each ligand, the scissions of small fragments, chosen transfers of H and of ligands, and the ways to volatile products. A step outside that list may be faster. A metal complex or silane that any of our cycles doses is taken only in the pose in which it lands, even where a step makes it on the face. Some have a form that is lower by 0.2 to about 2 eV, so such a step can be far too slow.", "rates": "Harmonic transition-state theory, on the adsorbates' own modes less a saddle's lowest, with those under 50 cm⁻¹ raised to that, and ideal gases with their full entropy. There's no tunnelling, and equivalent paths count once. Diffusion and a molecule's landing in its adsorbed state are assumed to have no barrier. An atom joins or leaves a solid, with no barrier, as a bare adatom. On a flat face a lone one usually lies well above the solid, so the last ligand may leave more easily at a real step or island. A metal atom can also do so with one of the face's O, as at a kink, and in a further run with one halogen. Either can give etching, which may or may not be real. Where DFT's layers of a compound film's own elements, or of Al or Zn, gather into islands, atoms also pass straight between those and the solids, which can speed etching as well as growth, though a step's values are a lone adatom's. Other atoms first have to leave theirs.", "simulation": "Our own mean-field rate equations, with 15 sites a nm² and nothing fitted to measurements, ran from the clean face for up to 100 cycles. Residues can go on building up for thousands, so even a growth that isn't marked as still changing may later fall, or stop. By-products never return, one with a metal, Si or B but no C or H leaves no faster than its vapour pressure in that functional allows (where it isn't also a reactant, and the calculated solids and 100 Pa of O2 can make it up; RPBE's is often many powers of ten above the others', and can give false etching), and the face keeps its structure. In a cycle, residues stay on top and block the face, and a solid that their chemical potentials favour is only noted. The precursor was also run by itself, on the steps that all its cycles on this face share, and once more with its metal's carbides, nitrides, oxides and phosphides free to grow and one atomic layer of the film within reach. Any carbon of its own can also become graphite, with no barrier, in a third such run, and in no other. In those three its own O, and its N except on a nitride, are crowded as its other fragments are. No other solid has a surface of its own, so the model can miss the growth of an oxide that ends a real window. The cycles ended sooner only where they repeated exactly, or were very slow to integrate. Any others are marked as still changing if their deposit varied by over 5% plus 0.005 atoms a nm² in the last 30, unless they swing. A swing's mean can depend on the time steps. The metal and each calculated compound of the film's two elements can grow, with no barrier to nucleation or to mixing, though a bare metal atom reaches a compound only through its pure solid, and one atomic layer of the earlier film can react in each cycle, or in the whole of a reactant's run by itself. Many windows rest on that depth. Si or B that nothing takes up stays adsorbed, so its dose limits itself by assumption. Bare foreign adatoms that are under 1e-20 a site name no solid, unless the face also holds islands of them, or bare carbon chains.", "crowding": "A fragment's binding weakens as in DFT's layers of it, or of one with the same two or more atoms other than H, and steeply beyond the densest, which a small cell can make too sharp for a large ligand. Any other, and NH3, is raised by the layer's spreading pressure times its van der Waals footprint, and if it's volatile by at most its binding. Any attraction in DFT's layers is left out, unless single atoms gather into islands. A gas with a calculated vapour pressure counts as volatile above 1e-4 Pa, a sharp switch that can itself start or stop the growth. Only this cycle's own layers lend their curves, so another cycle on this face may crowd the same fragment differently. A molecule that may lie on top of the layer takes almost no room, so one that evaporates slowly can pile up past a layer. A metal complex's saddle is raised as its reactants are, and any other by the mean of its two sides. There are no hydrogen bonds between unlike species, so NH3 and H2O are hindered too much. In 5678 of our rev-vdW-DF2 calculations of a fragment or a saddle in a layer of another, made after this rule was chosen, the mean rise was 0.52 eV, and 0.80 eV by this rule, whose mean error was 0.50 eV (77% of the rises' mean size). 40% of those layers were of O, CO, Cl or F, and 75% on pure metals. A full layer can jam, since a step's products need their whole size in it, which can give a false lack of growth. Growth can be very sensitive to those sizes: making one residue 7% smaller cut one cycle's a hundredfold, and giving fragments that differ only in H their own sizes, in place of one, moved some onsets by over 200 K, in several functionals alike. The model also assumes that H crowds only H, that bare metal atoms crowd only each other, that a co-reactant's own O, N, halogen, Si, B, Al or Zn species crowd only each other (but for O beside a halide or oxide precursor), and that all the rest crowd each other. In DFT's layers those groups do crowd each other. The assumption stands in for a real layer's defects and for reactions on top of it, so the groups' amounts can add up to more than a real face holds. One further run has a single group."}, "checks_against_measurements": ["This model missed our pass mark against published processes (70% of each outcome right, and temperatures within 50 K, better than guessing their median and 75% in order). So did an earlier version, whose cases guided its changes. It ran at its own doses, on flat faces, and is fitted to no case, but wasn't built blind to any. Growth counted, self-limited or not, at any temperature that the paper tried, unless one foreign solid stayed favoured. The figures are rev-vdW-DF2's. Its new cases are too few for a pass. Of 6 processes that grew the metal, it grew it in 3, but all of those are just old cases with one more dose. In 6 that grew an oxide or a nitride, it grew no metal, but nothing else either. For 7 precursors, its temperatures of decomposition were a mean 219 K from the published ones (42% of the absolute temperature; +162 K with its sign), or 120 K (23%; +40 K) if their carbon can become graphite, against 85 K for guessing their median. Many of the published ones are only upper bounds, and one is disputed. On the old cases, which are no test of the changes, it grew the metal in 19 of the 24 that did (RPBE in 4, and rev-vdW-DF2 in 2 if every adsorbate crowds every other), and wrongly in 3 of the 11 that didn't. It was off by 78 K (16%; +58 K) in 18 lowest reported temperatures of growth, against 47 K for guessing, and by 267 K (50%; +255 K) in 8 of decomposition, or 126 K (24%; +37 K) with graphite, against 86 K. Temperatures outside 50 to 650 °C count as those ends, and without graphite 9 of the 15 precursors didn't decompose below 650 °C. Most of the processes that grew the metal burn the ligands of Ru, Rh or Ir, and none confirms the model's growth from a chloride, or of a silicide or an aluminide.", "Against the tabulated enthalpies of 26 whole reactions of 12 precursors (halides, carbonyls and RuO₄), for each molecule of precursor, the mean absolute error was 1.57 eV (47% of the mean size) in rev-vdW-DF2, 1.59 (47%) in r²SCAN+rVV10, 1.94 (57%) in optB88-vdW and 1.76 (52%) in RPBE. Every one was too far uphill in every method, so the methods' spread doesn't show this error. VASP repeated three of them in all but RPBE, and was a further 0.05 to 0.36 eV uphill (2% to 13% of the error). In rev-vdW-DF2, 93 differences between them of over 0.3 eV (5.1 on average) were 15% off, and 95% had the right sign. So rev-vdW-DF2 missed our pass mark (0.5 eV and 15%). For 3 that burn two precursors' ligands, the mean absolute error was 5.53 eV (8.9% of the mean size) in rev-vdW-DF2, 4.46 (7.1%) in r²SCAN+rVV10, 5.67 (9.1%) in optB88-vdW and 4.88 (7.8%) in RPBE. So rev-vdW-DF2 missed our pass mark (the same).", "Against 15 barriers of small molecules on Ru, Rh, Ir and NiAl, derived from measurements (three are those of functionals that match molecular beams, one of them RPBE), the mean absolute error was 0.41 eV (46% of the mean size) in rev-vdW-DF2, 0.50 (55%) in r²SCAN+rVV10, 0.35 (39%) in optB88-vdW and 0.16 (18%) in RPBE. On average rev-vdW-DF2 put the 7 from the gas 0.56 eV (77%) too low, the 5 splittings on the surface 0.29 eV (31%) too low and the 3 recombinations 0.28 eV (22%) too high. In rev-vdW-DF2, 29 differences between them of over 0.2 eV (0.87 on average) were 58% off, and 86% had the right sign. So rev-vdW-DF2 missed our pass mark (0.2 eV and 25%, with differences under 50% off and 85% right in sign). RPBE met it. Trends between faces are barely tested. No measured case had a halogen, a precursor or a large ligand, or was on Mo or a silicide.", "Against 9 binding energies of H, O and small molecules on Ru, Rh and Ir, derived from measurements, the mean absolute error was 0.33 eV (29% of the mean size) in rev-vdW-DF2, 0.49 (43%) in r²SCAN+rVV10, 0.33 (29%) in optB88-vdW and 0.29 (25%) in RPBE. In rev-vdW-DF2, all of them were too strong. RPBE's error is mostly that of NH₃ and two alkanes, which it binds too weakly or not at all. In rev-vdW-DF2, 7 differences between them of over 0.2 eV (0.61 on average) were 25% off, and 100% had the right sign. So rev-vdW-DF2 missed our pass mark (0.2 eV and 25%, with differences under 50% off and 85% right in sign). Trends between faces are barely tested. No measured case had a halogen, a precursor or a large ligand, or was on Mo or a compound."], "this_network": {"fragments": 48, "steps": {"with a saddle": 69, "with no saddle on their lowest proposed path": 4, "with an estimated top": 2, "dropped, since a fragment of theirs falls apart by itself": 1}, "layers": 9}, "how_steps_are_given": "Each functional's list is the reaction energy and the barrier (electronic, in eV), and log10 of the rate constant per second at 200, 300 and 400 °C. All are for the bare face, and count from reactants that lie apart, so crowding changes them. A rate is the constant times each reactant's coverage, and a landing's is for one site at its dose's pressure. The bonds and the prefactor are rev-vdW-DF2's, and the prefactor goes with the electronic barrier at 300 °C. The lists of fastest steps rank only scissions, chosen transfers and desorption, and not additions or most other reverse steps, which may be faster.", "cycle": {"simulation": "rev-vdW-DF2's at 575 °C", "outcome": "self-limited growth, off the film's composition, with solid SiO2 favoured", "its last cycle's balance for each Mo atom, to two figures, without traces but with side reactions, which an endless supply of gas can make huge": "MoO2Cl2(g) + 9.9 SiH3Cl(g) → MoSi2(s) + 5.9 SiCl2(g) + 2 SiO(g) + 15 H2(g) + 0.092 HCl(g)", "route": "One closed route along that cycle's net flows, for one unit of MoSi2. Others run beside it, so its net reaction needn't be the balance.", "net": {"reaction": "MoO2Cl2(g) + 10 SiH3Cl(g) → MoSi2(s) + 6 SiCl2(g) + 2 SiO(g) + 15 H2(g)", "electronic energy, and free energy at 200, 300 and 400 °C with each gas at 1 bar, in eV": {"rev-vdW-DF2": [7.68, -0.09, -1.53, -2.99], "r²SCAN+rVV10": [10.4, 2.63, 1.19, -0.26], "optB88-vdW": [8.28, 0.51, -0.93, -2.39], "RPBE": [8.39, 0.62, -0.82, -2.28]}, "agreement": "The functionals disagree on the sign at 300 °C, where they differ by up to 2.72 eV, or 243% of its mean size.", "by_other_methods": {"about": "Enthalpy at 298 K, partly from measurement. The gases and the solid's free atoms are in each method, in Gaussians, with rev-vdW-DF2's vibrations. The atoms condense by their elements' measured enthalpies of sublimation (CRC Handbook, 2000), and a compound forms from its elements in rev-vdW-DF2. It has no spin–orbit coupling, whose lowering of a heavy atom would put deposition further downhill. No rate or simulation uses it. Against the tabulated enthalpies of 12 reductions of gaseous halides and oxides by H₂, the mean absolute error was 0.46 eV (20% of the mean size) in ωB97M-V, 0.55 (23%) in ωB97M(2) and 0.35 (15%) in CCSD(T). So ωB97M-V missed our pass mark (0.5 eV and 15%). On the 26 reactions by which the slabs' methods were checked, the mean absolute error was 0.72 eV (21% of the mean size) in ωB97M-V, 0.85 (25%) in ωB97M(2) and 0.32 (9.4%) in CCSD(T). On the 3 that burn ligands, the mean absolute error was 1.68 eV (2.7% of the mean size) in ωB97M-V, 1.68 (2.7%) in ωB97M(2) and 0.32 (2.1%) in CCSD(T) (on the 1 that gave a value). No scored case had Rh or Ir.", "enthalpy_at_25_°C_eV": {"CCSD(T)": 7.17, "ωB97M-V": 6.38, "ωB97M(2)": 7.7}}}, "doses": [{"dose": "MoO2Cl2", "sum": "MoO2Cl2(g) + 3 Si* → MoSi2(s) + SiCl2(g) + 2 O*", "steps": [{"step": "MoO2Cl2(g) → MoO2Cl2*", "rev-vdW-DF2": [-2.97, 0.0, 3.8, 3.7, 3.7], "r²SCAN+rVV10": [-3.19, 0.0, 3.8, 3.7, 3.7], "optB88-vdW": [-2.95, 0.0, 3.8, 3.7, 3.7], "RPBE": [-0.97, 0.0, 3.8, 3.7, 3.7]}, {"step": "MoO2Cl2* → MoO2Cl* + Cl*", "rev-vdW-DF2": [-0.13, 0.3, 9.6, 10.2, 10.6], "r²SCAN+rVV10": [-0.15, 0.3, 9.7, 10.2, 10.6], "optB88-vdW": [-0.12, 0.32, 9.4, 10.0, 10.5], "RPBE": [-0.59, 0.0, 12.9, 12.9, 12.9], "bonds_at_the_saddle": "Mo–Cl 3.25 Å", "log10_prefactor": 12.8}, {"step": "MoO2Cl* → MoO2* + Cl*", "rev-vdW-DF2": [-0.09, 0.36, 9.1, 9.8, 10.2], "r²SCAN+rVV10": [0.0, 0.44, 8.3, 9.1, 9.6], "optB88-vdW": [-0.08, 0.35, 9.2, 9.8, 10.3], "RPBE": [-0.13, 0.45, 8.1, 8.9, 9.5], "bonds_at_the_saddle": "Mo–Cl 3.69 Å", "log10_prefactor": 12.9}, {"step": "MoO2* → MoO* + O*", "rev-vdW-DF2": [0.81, 1.22, 0.1, 2.4, 3.9], "r²SCAN+rVV10": [0.9, 1.28, -0.5, 1.9, 3.5], "optB88-vdW": [0.82, 1.21, 0.2, 2.4, 4.0], "RPBE": [0.94, 1.32, -1.0, 1.4, 3.1], "bonds_at_the_saddle": "Mo–O 2.89 Å", "log10_prefactor": 13.1}, {"step": "MoO* → Mo(s) + O*, as at a kink, with no saddle by assumption", "reaction_energy_eV": {"rev-vdW-DF2": -0.57, "r²SCAN+rVV10": -0.6, "optB88-vdW": -0.57, "RPBE": -0.37}}, {"step": "1/2 Mo(s) + Si* → 1/2 MoSi2(s)", "times": "2", "reaction_energy_eV": {"rev-vdW-DF2": -0.33, "r²SCAN+rVV10": -0.4, "optB88-vdW": -0.3, "RPBE": -0.4}}, {"step": "Cl* + Si* → SiCl*", "rev-vdW-DF2": [0.14, 0.37, 8.5, 9.2, 9.6], "r²SCAN+rVV10": [0.07, 0.43, 7.8, 8.7, 9.2], "optB88-vdW": [0.07, 0.35, 8.7, 9.4, 9.8], "RPBE": [-0.12, 0.26, 9.6, 10.1, 10.5], "bonds_at_the_saddle": "Si–Cl 2.30 Å", "log10_prefactor": 12.5}, {"step": "SiCl* + Cl* → SiCl2*", "rev-vdW-DF2": [-0.01, 0.41, 8.0, 8.8, 9.3], "r²SCAN+rVV10": [0.02, 0.48, 7.3, 8.2, 8.8], "optB88-vdW": [-0.05, 0.39, 8.2, 9.0, 9.5], "RPBE": [0.03, 0.33, 8.8, 9.5, 9.9], "bonds_at_the_saddle": "Cl–Si 2.25 Å", "log10_prefactor": 12.4}, {"step": "SiCl2* → SiCl2(g)", "rev-vdW-DF2": [2.38, 2.38, -7.2, -3.0, -0.1], "r²SCAN+rVV10": [2.67, 2.67, -10.4, -5.6, -2.3], "optB88-vdW": [2.33, 2.33, -6.7, -2.6, 0.3], "RPBE": [1.65, 1.65, 0.5, 3.3, 5.3], "log10_prefactor": 17.9}]}, {"dose": "SiH3Cl", "sum": "10 SiH3Cl(g) + 2 O* → 5 SiCl2(g) + 2 SiO(g) + 15 H2(g) + 3 Si*", "steps": [{"step": "SiH3Cl(g) → SiH3Cl*", "times": "10", "rev-vdW-DF2": [-1.57, 0.0, 5.0, 5.0, 4.9], "r²SCAN+rVV10": [-1.69, 0.0, 5.0, 5.0, 4.9], "optB88-vdW": [-1.43, 0.0, 5.0, 5.0, 4.9], "RPBE": [-0.9, 0.0, 5.0, 5.0, 4.9]}, {"step": "SiH3Cl* → SiH2Cl* + H*", "times": "10", "rev-vdW-DF2": [0.25, 0.25, 10.6, 11.1, 11.5], "r²SCAN+rVV10": [0.32, 0.32, 9.9, 10.6, 11.0], "optB88-vdW": [0.27, 0.27, 10.5, 11.0, 11.4], "RPBE": [0.29, 0.29, 10.2, 10.8, 11.2], "bonds_at_the_saddle": "Si–H 2.34 Å", "log10_prefactor": 13.4}, {"step": "SiH2Cl* → SiHCl* + H*", "times": "10", "rev-vdW-DF2": [0.09, 0.12, 12.2, 12.3, 12.5], "r²SCAN+rVV10": [0.01, 0.02, 13.0, 13.1, 13.1], "optB88-vdW": [0.2, 0.22, 11.0, 11.4, 11.7], "RPBE": [0.14, 0.14, 11.6, 11.9, 12.1], "bonds_at_the_saddle": "Si–H 2.25 Å", "log10_prefactor": 13.4}, {"step": "SiHCl* → SiCl* + H*", "times": "10", "rev-vdW-DF2": [0.21, 0.21, 10.8, 11.3, 11.6], "r²SCAN+rVV10": [0.2, 0.2, 11.0, 11.4, 11.7], "optB88-vdW": [0.26, 0.26, 10.3, 10.8, 11.2], "RPBE": [0.26, 0.26, 10.3, 10.8, 11.2], "bonds_at_the_saddle": "Si–H 2.40 Å", "log10_prefactor": 13.1}, {"step": "SiCl* → Cl* + Si*", "times": "5", "rev-vdW-DF2": [-0.14, 0.24, 10.0, 10.4, 10.7], "r²SCAN+rVV10": [-0.07, 0.36, 8.7, 9.3, 9.8], "optB88-vdW": [-0.07, 0.27, 9.6, 10.1, 10.5], "RPBE": [0.12, 0.39, 8.4, 9.1, 9.6], "bonds_at_the_saddle": "Si–Cl 2.30 Å", "log10_prefactor": 12.5}, {"step": "SiCl* + Cl* → SiCl2*", "times": "5", "values": "as above"}, {"step": "SiCl2* → SiCl2(g)", "times": "5", "values": "as above"}, {"step": "Si* + O* → SiO*", "times": "2", "rev-vdW-DF2": [-0.15, 0.57, 6.6, 7.7, 8.4], "r²SCAN+rVV10": [-0.24, 0.6, 6.3, 7.4, 8.2], "optB88-vdW": [-0.15, 0.57, 6.5, 7.6, 8.4], "RPBE": [-0.25, 0.67, 5.5, 6.8, 7.6], "bonds_at_the_saddle": "O–Si 2.29 Å", "log10_prefactor": 12.7}, {"step": "SiO* → SiO(g)", "times": "2", "rev-vdW-DF2": [2.7, 2.7, -11.7, -6.8, -3.4], "r²SCAN+rVV10": [3.11, 3.11, -16.1, -10.5, -6.5], "optB88-vdW": [2.52, 2.52, -9.8, -5.3, -2.1], "RPBE": [2.16, 2.16, -6.0, -2.1, 0.6], "log10_prefactor": 16.9}, {"step": "2 H* → H2*", "times": "15", "rev-vdW-DF2": [-0.2, 0.04, 13.0, 13.1, 13.1], "r²SCAN+rVV10": [-0.16, 0.1, 13.0, 13.1, 13.1], "optB88-vdW": [-0.27, 0.0, 13.0, 13.1, 13.1], "RPBE": [-0.3, 0.0, 13.0, 13.1, 13.1], "bonds_at_the_saddle": "H–H 1.39 Å", "log10_prefactor": 13.4}, {"step": "H2* → H2(g)", "times": "15", "rev-vdW-DF2": [0.38, 0.38, 11.6, 12.2, 12.5], "r²SCAN+rVV10": [0.45, 0.45, 10.9, 11.5, 12.0], "optB88-vdW": [0.32, 0.32, 12.2, 12.6, 12.9], "RPBE": [0.16, 0.16, 13.0, 13.1, 13.1], "log10_prefactor": 15.5}]}]}, "competing_reactions": {"fastest_steps_of_each_reactant_and_ligand": {"MoO2Cl2*": [{"step": "MoO2Cl2* → MoO2Cl* + Cl*", "values": "as above"}, {"step": "MoO2Cl2* → MoOCl2* + O*", "rev-vdW-DF2": [0.03, 0.72, 5.9, 7.2, 8.2], "r²SCAN+rVV10": [0.09, 0.72, 5.9, 7.3, 8.2], "optB88-vdW": [0.02, 0.7, 6.1, 7.4, 8.3], "RPBE": [-0.2, 0.55, 7.7, 8.7, 9.5], "bonds_at_the_saddle": "Mo–O 2.71 Å", "log10_prefactor": 13.6}, {"step": "MoO2Cl2* + Si* → MoO2Cl* + SiCl*", "rev-vdW-DF2": [0.01, 0.83, 3.7, 5.2, 6.3], "r²SCAN+rVV10": [-0.08, 0.79, 4.1, 5.6, 6.6], "optB88-vdW": [-0.04, 0.82, 3.7, 5.3, 6.3], "RPBE": [-0.71, 0.68, 5.3, 6.6, 7.5], "bonds_at_the_saddle": "Mo–Cl 3.60 Å, Cl–Si 2.19 Å", "log10_prefactor": 12.5}, {"step": "MoO2Cl2* → MoO2Cl2(g)", "rev-vdW-DF2": [2.97, 2.97, -12.4, -7.0, -3.3], "r²SCAN+rVV10": [3.19, 3.19, -14.7, -8.9, -4.9], "optB88-vdW": [2.95, 2.95, -12.2, -6.9, -3.2], "RPBE": [0.97, 0.97, 8.9, 10.6, 11.7], "log10_prefactor": 19.1}], "SiH3Cl*": [{"step": "SiH3Cl* → SiH2Cl* + H*", "values": "as above"}, {"step": "SiH3Cl* → SiH3* + Cl*", "rev-vdW-DF2": [0.08, 0.22, 10.4, 10.8, 11.0], "r²SCAN+rVV10": [0.09, 0.23, 10.2, 10.6, 10.9], "optB88-vdW": [0.13, 0.24, 10.1, 10.6, 10.9], "RPBE": [0.23, 0.29, 9.6, 10.1, 10.5], "bonds_at_the_saddle": "Si–Cl 2.63 Å", "log10_prefactor": 12.7}, {"step": "SiH3Cl* → SiH3Cl(g)", "rev-vdW-DF2": [1.57, 1.57, 0.6, 3.4, 5.3], "r²SCAN+rVV10": [1.69, 1.69, -0.7, 2.4, 4.5], "optB88-vdW": [1.43, 1.43, 2.0, 4.6, 6.4], "RPBE": [0.9, 0.9, 7.8, 9.3, 10.4], "log10_prefactor": 17.2}]}, "the_precursor_alone": {"about": "One dose and purge of the precursor on the clean face at 400 °C, in rev-vdW-DF2's simulation.", "gases_given_off_less_taken_up_per_nm2": {"MoO2Cl2(g)": -10, "MoOCl3(g)": 5.8, "SiCl4(g)": 0.6, "MoCl4(g)": 0.014}, "left_on_each_nm2": {"O*": 14, "SiO*": 0.17}, "one_of_its_routes": "MoO2Cl2(g) → 1/3 Mo(s) + 2/3 MoOCl3(g) + 4/3 O*", "steps": [{"step": "MoO2Cl2(g) → MoO2Cl2*", "values": "as above"}, {"step": "MoO2Cl2* → MoO2Cl* + Cl*", "values": "as above"}, {"step": "MoO2Cl* → MoOCl* + O*", "rev-vdW-DF2": [0.12, 0.81, 4.6, 6.1, 7.1], "r²SCAN+rVV10": [0.15, 0.85, 4.2, 5.7, 6.8], "optB88-vdW": [0.12, 0.8, 4.7, 6.2, 7.2], "RPBE": [0.18, 0.99, 2.6, 4.4, 5.7], "bonds_at_the_saddle": "Mo–O 2.42 Å", "log10_prefactor": 13.2}, {"step": "MoOCl* → MoO* + Cl*", "times": "1/3", "rev-vdW-DF2": [0.6, 3.1, 4.7, 5.9], "r²SCAN+rVV10": [0.75, 0.97, 2.0, 3.8, 5.1], "optB88-vdW": [0.62, 0.89, 2.9, 4.6, 5.7], "RPBE": [0.63, 1.02, 1.5, 3.4, 4.7], "bonds_at_the_saddle": "Mo–Cl 3.73 Å", "log10_prefactor": 12.4}, {"step": "MoOCl* + Cl* → MoOCl2*", "times": "2/3", "rev-vdW-DF2": [0.03, 0.17, 10.4, 10.7, 10.9], "r²SCAN+rVV10": [0.09, 0.21, 9.9, 10.3, 10.6], "optB88-vdW": [0.02, 0.16, 10.5, 10.8, 11.0], "RPBE": [0.2, 0.41, 7.8, 8.5, 9.1], "bonds_at_the_saddle": "Mo–Cl 2.75 Å", "log10_prefactor": 12.2}, {"step": "MoOCl2* + Cl* → MoOCl3*", "times": "2/3", "rev-vdW-DF2": [0.19, 0.33, 8.8, 9.4, 9.9], "r²SCAN+rVV10": [0.18, 0.35, 8.6, 9.3, 9.7], "optB88-vdW": [0.19, 0.31, 9.0, 9.6, 10.0], "RPBE": [0.49, 0.49, 7.0, 8.0, 8.7], "bonds_at_the_saddle": "Mo–Cl 3.65 Å", "log10_prefactor": 12.4}, {"step": "MoOCl3* → MoOCl3(g)", "times": "2/3", "rev-vdW-DF2": [3.24, 3.24, -13.8, -8.0, -3.9], "r²SCAN+rVV10": [3.25, 3.25, -13.9, -8.0, -4.0], "optB88-vdW": [3.18, 3.18, -13.2, -7.4, -3.4], "RPBE": [1.2, 1.2, 8.0, 10.0, 11.4], "log10_prefactor": 20.5}, {"step": "MoO* → Mo(s) + O*, as at a kink, with no saddle by assumption", "times": "1/3", "values": "as above"}]}, "by_thermodynamics": {"about": "Each reactant's most favourable overall reaction by itself or with the film, whatever its rate, among the calculated solids and this network's gases, by rev-vdW-DF2's free energy at 300 °C.", "MoO2Cl2": {"reaction": "Mo3Si(s) + MoO2Cl2(g) → MoCl2(s) + SiO2(s) + 3 Mo(s)", "electronic energy, and free energy at 200, 300 and 400 °C with each gas at 1 bar, in eV": {"rev-vdW-DF2": [-3.62, -2.4, -2.17, -1.94], "r²SCAN+rVV10": [-4.18, -2.96, -2.73, -2.5], "optB88-vdW": [-4.03, -2.81, -2.58, -2.35], "RPBE": [-2.01, -0.79, -0.56, -0.33]}, "agreement": "The functionals agree on the sign at 300 °C, where they differ by up to 2.17 eV, or 108% of its mean size."}, "SiH3Cl": {"reaction": "15/16 Mo3Si(s) + SiH3Cl(g) → 9/16 Mo5Si3(s) + 1/4 SiCl4(g) + 3/2 H2(g)", "electronic energy, and free energy at 200, 300 and 400 °C with each gas at 1 bar, in eV": {"rev-vdW-DF2": [-0.74, -1.08, -1.14, -1.2], "r²SCAN+rVV10": [-0.75, -1.09, -1.15, -1.21], "optB88-vdW": [-0.6, -0.94, -1.0, -1.06], "RPBE": [-0.57, -0.91, -0.97, -1.04]}, "agreement": "The functionals agree on the sign at 300 °C, where they differ by up to 0.18 eV, or 17% of its mean size."}}, "decomposition_in_the_gas": {"method": "Single points in Gaussian bases in our DFT code, on PBE0-D3(BJ) structures, for the single steps that a search with the learned potential OrbMol-v2 found likeliest. Saddles have transition-state theory's rates, and bonds that break without one a ceiling, from rejoining at every collision. The rates are for 10 Pa of the vapour in 100 Pa of N2, and are forward ones alone, so less is lost where the products rejoin. Surfaces, chains and routes of several steps aren't counted, and can be far faster. Against 5 measured rates of silanes' and aluminium alkyls' eliminations at high pressure, the rates were off by a mean factor of 18.1 in ωB97M-V, 19.8 in PBE0-D3(BJ) and 86.0 in r²SCAN-D4. As free-energy barriers, in ωB97M-V, 8 differences between them of over 0.2 eV (0.68 on average) were 29% off, and 100% had the right sign. So ωB97M-V missed our pass mark (tenfold, with differences under 50% off and 85% right in sign). No transition metal's rate was checked, nor the slowing at low pressure. These rates aren't in the simulation.", "MoO2Cl2": {"fastest_at_400_°C": "MoO2Cl2 → MoO2Cl + Cl", "log10 of a ceiling on the calculated channels' forward rate per second at 200, 300 and 400 °C": {"ωB97M-V": [-27.8, -20.4, -15.4], "PBE0-D3(BJ)": [-28.8, -21.3, -16.1], "r²SCAN-D4": [-30.6, -22.7, -17.2], "ωB97M(2)": [-29.0, -21.4, -16.2], "CCSD(T)": [-27.8, -20.5, -15.4]}}, "SiH3Cl": {"fastest_at_400_°C": "SiH3Cl → SiHCl + H2", "log10 of the calculated channels' forward rate per second at 200, 300 and 400 °C": {"ωB97M-V": [-16.1, -11.2, -7.7], "PBE0-D3(BJ)": [-14.9, -10.2, -6.9], "r²SCAN-D4": [-14.4, -9.8, -6.6], "ωB97M(2)": [-17.2, -12.1, -8.5], "CCSD(T)": [-16.5, -11.5, -8.0]}}}}, "simulated_growth": {"about": "Simulated every 25 °C. Growth is the metal's atoms a nm² in the last cycle, and counts from 0.15. It's unlimited, as in chemical vapour deposition, if it's over 30 or if a dose of the precursor by itself still deposits over a quarter as much after 200 to 1,900 s of it, on the shared steps, which lack any traps or routes that this cycle's add. That deposit may then still be changing, by tenfold or more. What one reactant deposits otherwise is named at about that share, and etching is a net loss of the metal. Such rates assume an endless supply of gas. Self-limited growth needn't be saturated, since the cycle may clear the residues that stop a reactant by itself. A window is where growth is self-limited, the metal's share of the deposit is within 9 at.% of the film's, the precursor doesn't go on depositing with its residues, and no foreign solid is named. One is named only if it's favoured at the end of every dose (in unlimited growth, of the precursor's), among the elements and the incomplete set of compounds, nearly all binary, that were calculated. The face also has to hold over one atom a nm² of each of its foreign elements, even if only in whole ligands, so a solid may be favoured within a window too. Of several, the one that gains most for each of its atoms is named, though another may be more stable. All four functionals put every checked deposition from a halide, a carbonyl or RuO4 too far uphill, by about half of its enthalpy's mean size, so a lack of growth, or etching, may be false even where they agree.", "doubt": "SiO leaves as fast as its vapour pressure in the model allows at 550 to 650 °C in rev-vdW-DF2; 550 to 650 °C in optB88-vdW; 425 to 550 °C in RPBE. That rate is an upper bound, and the pressure can be several powers of ten off, so any etching, onset or end of growth there is unsure. Near or below the simulated amounts of O*, DFT's layers rebuild the face or react, so their saturation is unsure, and a real face may go on reacting.", "rev-vdW-DF2": {"outcomes": {"50 to 550 °C": "no growth of Mo3Si, with solid SiO2 favoured", "575 to 625 °C": "self-limited growth, off the film's composition, with solid SiO2 favoured", "650 °C": "self-limited growth, off the film's composition, with solid SiO2 favoured; a dose converts or removes nearly all of the main solid within reach, so the amounts may depend on that assumed depth"}, "°C": [100, 150, 200, 250, 300, 350, 400], "Mo in a cycle": [0, 0, 0, 0, 0, 0, 0], "Si in a cycle": [0.0092, 0, 0, 0, 0, 0, 0], "Mo from the precursor alone": [0.0071, 0, 0, 0, -0.01, 0, 0], "where_the_layer_swings_from_cycle_to_cycle_so_that_the_last_ones'_mean_is_given": "600 °C", "at_400_°C_where_the_cycles_give_no_growth": {"left_on_each_nm2": {"Si*": 21, "O*": 15}, "most_limiting_step": "The face is still slowly filling with O, of which the doses remove less than they bring."}}, "r²SCAN+rVV10": {"outcomes": {"50 to 650 °C": "no growth of Mo3Si, with solid SiO2 favoured"}, "°C": [100, 150, 200, 250, 300, 350, 400], "Mo in a cycle": [0, 0, 0, 0, 0, 0, 0], "Si in a cycle": [0, 0, 0, 0, 0, 0, 0], "Mo from the precursor alone": [0, 0.028, 0, 0, 0, 0, 0], "still_changing_in_the_last_cycle": "125 °C", "at_400_°C_where_the_cycles_give_no_growth": {"left_on_each_nm2": {"Si*": 21, "O*": 15}, "most_limiting_step": "The face is still slowly filling with O, of which the doses remove less than they bring."}}, "optB88-vdW": {"outcomes": {"50 to 550 °C": "no growth of Mo3Si, with solid SiO2 favoured", "575 to 650 °C": "self-limited growth, off the film's composition, with solid SiO2 favoured"}, "°C": [100, 150, 200, 250, 300, 350, 400], "Mo in a cycle": [0.0092, 0, 0, 0, 0, 0, 0], "Si in a cycle": [0.018, 0, 0, 0, 0, 0, 0], "Mo from the precursor alone": [0.008, 0, 0, 0, 0, 0, 0], "still_changing_in_the_last_cycle": "100 °C", "where_the_layer_swings_from_cycle_to_cycle_so_that_the_last_ones'_mean_is_given": "575 to 600 °C", "at_400_°C_where_the_cycles_give_no_growth": {"left_on_each_nm2": {"Si*": 18, "O*": 16, "SiO*": 0.1}}}, "RPBE": {"outcomes": {"50 to 425 °C": "no growth of Mo3Si, with solid SiO2 favoured", "450 to 475 °C": "self-limited growth, off the film's composition, with solid SiO2 favoured", "500 to 625 °C": "self-limited growth, off the film's composition; a dose converts or removes nearly all of the main solid within reach, so the amounts may depend on that assumed depth", "650 °C": "etching; a dose converts or removes nearly all of the main solid within reach, so the amounts may depend on that assumed depth"}, "°C": [100, 150, 200, 250, 300, 350, 400], "Mo in a cycle": [0, 0.01, 0, 0, 0, 0, 0.023], "Si in a cycle": [0, 0.021, 0, 0, 0, 0, 0.045], "Mo from the precursor alone": [0, 0, 0, 0, 0, 0, -0.032], "still_changing_in_the_last_cycle": "150 °C", "earlier_cycles_that_did_grow_where_the_last_doesn't,_if_ten_or_more": {"150 °C": 15, "175 °C": 10}, "at_400_°C_where_the_cycles_give_no_growth": {"left_on_each_nm2": {"O*": 12, "SiO*": 5.7, "Si*": 0.83}, "most_limiting_step": "SiO* → SiO(g), in the dose and purge of SiH3Cl. Its barrier on the bare face is 2.16 eV. Made ten times faster both ways, it raises the growth a few cycles later from 0.023 to 0.22, the most of 16 tried that pile up no residue. Over the last 20 of 200 more cycles the mean growth is 0.22 with that haste, and 0.023 without. The gas's vapour pressure may be what limits it."}}, "rev-vdW-DF2, if every adsorbate crowds every other": {"50 to 275 °C": "no growth of Mo3Si, with solid SiO2 favoured", "300 to 650 °C": "no growth of Mo3Si"}, "rev-vdW-DF2, if a metal atom can join or leave the film with one halogen, as at a kink": {"50 to 550 °C": "no growth of Mo3Si, with solid SiO2 favoured", "575 to 625 °C": "self-limited growth, off the film's composition, with solid SiO2 favoured", "650 °C": "self-limited growth, off the film's composition, with solid SiO2 favoured; a dose converts or removes nearly all of the main solid within reach, so the amounts may depend on that assumed depth"}}, "one_simulated_cycle": {"about": "Cycle 12 of rev-vdW-DF2's simulation at 575 °C, on each nm². Only the largest amounts are given.", "doses": [{"dose": "MoO2Cl2", "gases_given_off_less_taken_up": {"MoO2Cl2(g)": -0.24, "SiCl2(g)": 0.24, "SiO(g)": 0.15}, "left_after_its_purge": {"Si*": 20, "O*": 15}, "change_in_solids": {"MoSi2(s)": 0.24}}, {"dose": "SiH3Cl", "gases_given_off_less_taken_up": {"H2(g)": 3.5, "SiH3Cl(g)": -2.4, "SiCl2(g)": 1.2, "SiO(g)": 0.32, "HCl(g)": 0.022}, "left_after_its_purge": {"Si*": 20, "O*": 14}, "change_in_solids": {}}]}, "simulated_window_up_to_400_°C": {"rev-vdW-DF2": "none", "r²SCAN+rVV10": "none", "optB88-vdW": "none", "RPBE": "none", "agreement": "No functional has one.", "rev-vdW-DF2, if every adsorbate crowds every other": "none", "rev-vdW-DF2, if a metal atom can join or leave the film with one halogen, as at a kink": "none"}}